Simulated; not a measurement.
{"formula": "CsSrSbBr6", "space_group": "P312", "property": "relaxed structure and formation energy", "method": {"name": "r²SCAN+rVV10", "program": "dft"}, "notes": ["A learned potential took the relaxation's first steps, and DFT finished it. No distortion of lower symmetry was looked for, except any that an order of spins or orbitals brings, so the crystal may be unstable against one.", "The values with spin–orbit coupling rest on a further run, with no atom moved. All the others leave it out.", "The hull is built from a list of measured and predicted phases of these elements, in the same method. Most of those were relaxed by a learned potential and then loosely by DFT, which in a few left the potential's cell as it was.", "Our list of phases has no other structure of this formula, so none was compared.", "The gap of a halide in r²SCAN+rVV10 is typically 25 to 35% too narrow, by our tests.", "With spin–orbit coupling a gap in r²SCAN+rVV10 is usually too narrow, so it needn't be nearer the real one than the gap without."], "values": {"formation_energy_eV_per_atom": -1.531, "energy_above_hull_meV_per_atom": 75, "cohesive_energy_eV_per_atom": 3.13, "band_gap_eV": 3.28, "gap_is_direct": true, "least_direct_gap_eV": 3.28, "density_g_per_cm3": 3.61, "volume_Å3_per_atom": 41.96, "magnetic_order": "none", "formation_energy_with_spin_orbit_eV_per_atom": -1.524, "band_gap_with_spin_orbit_eV": 3.01, "least_direct_gap_with_spin_orbit_eV": 3.02, "dimensions_of_bonding": 3, "is_polar": false, "nearest_neighbours_Å": {"Sb–Br": 2.82, "Sr–Br": 3.03, "Cs–Br": 3.55}, "neighbours": {"Cs": "6 Br at 3.55 Å [CsBr₆ octahedron, angles 87 to 93°]", "Sr": "6 Br at 3.03 Å [SrBr₆ octahedron, angles 78 to 99°]", "Sb": "6 Br at 2.82 Å [SbBr₆ octahedron, angles 86 to 99°]", "Br": "1 Sb at 2.82 Å, 1 Sr at 3.03 Å and 1 Cs at 3.55 Å"}, "lowest_mixture_of_other_formulas": [{"formula": "Cs3Sb2Br9", "space_group": "P-3m1", "share_of_atoms": 0.389, "formation_energy_eV_per_atom": -1.349, "structure_is_from": "the Materials Project"}, {"formula": "SrBr2", "space_group": "P4/n", "share_of_atoms": 0.333, "formation_energy_eV_per_atom": -2.424, "structure_is_from": "the Materials Project"}, {"formula": "CsSb2Br7", "space_group": "P-1", "share_of_atoms": 0.278, "formation_energy_eV_per_atom": -0.985, "structure_is_by_analogy": true}], "energy_above_that_mixture_meV_per_atom": 75}, "structure": {"cell": {"a": 7.656, "c": 7.44}, "sites": [["Cs", "1a", 0, 0, 0], ["Sr", "1d", "1/3", "2/3", 0.5], ["Sb", "1f", "2/3", "1/3", 0.5], ["Br", "6l", 0.3898, 0.0215, 0.7253]], "relaxed_in": "r²SCAN+rVV10", "before_relaxation": {"source": "a guess, made by putting other elements into a known structure and scaling its cell", "space_group": "P312", "cell": {"a": 7.792, "c": 7.874}, "sites": [["Cs", "1a", 0, 0, 0], ["Sr", "1d", "1/3", "2/3", 0.5], ["Sb", "1f", "2/3", "1/3", 0.5], ["Br", "6l", 0.3841, 0.0173, 0.7089]]}}, "notes_on_the_results": {"notes": ["Through its 6 Br, Sr shares edges with 3 Sb. Through its 6 Br, Sb shares edges with 3 Sr. That count leaves out Cs.", "The formation energy is relative to bcc Cs, fcc Sr (ferromagnetic in r²SCAN+rVV10, unlike the real metal; the moments lower that metal by about 8 meV per Sr atom), rhombohedral Sb and solid Br₂.", "No moments survive from a start with parallel spins.", "The band gap is direct, at a point near k = (0.33, 0.33, 0.26). The valence bands are as high at a point near k = (0.33, 0.33, 0.45), to within 0.01 eV. Here k is in the reciprocal axes of the conventional cell."], "on_the_method": {"known_error": "On compounds with a large volume per atom in our tests, it missed measured formation enthalpies by 0.06 eV per atom and volumes by 1.7% on average. Its competing phases and elements may have used any of our builds. Put on one zero, their energies agreed within 0.13 meV per atom in nine of ten, but about one magnetic run in fifty ended in another state."}}, "run_times": {"relaxation_and_ground_state": ["The learned potential PET-MAD, first guess at the structure, which DFT may not use (9 atoms): 11 s on 4 vCPUs (AMD EPYC).", "r²SCAN+rVV10 single point, 2 runs (9 atoms, 3×3×3 k-mesh): 7 s (spin-polarised) and 10 s on 4 vCPUs.", "r²SCAN+rVV10 relaxation, 2 runs (9 atoms, 3×3×3 k-mesh): 16 s (2 steps) and 43 s (8 steps) on 4 vCPUs (Intel Xeon).", "r²SCAN+rVV10 relaxation (9 atoms, 5×5×5 k-mesh, 2 steps): 25 s on 16 vCPUs (Intel Xeon).", "r²SCAN+rVV10 single point with band energies, 2 runs (9 atoms, 3×3×3 k-mesh): 14 s (bands at 40 k-points) and 15 s (bands at 8 k-points) on 4 vCPUs.", "r²SCAN+rVV10+SOC single point with band energies, 2 runs (9 atoms, 3×3×3 k-mesh): 10 s (bands at 11 k-points) and 16 s (with a search for the band edges over many further k-points) on 16 vCPUs (Intel Xeon).", "Together these used 21 vCPU-minutes."]}}